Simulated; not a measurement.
{"formula": "CsPuSeF2", "space_group": "Cmcm", "property": "magnetic ordering temperature, exchange couplings and magnons", "method": {"name": "r²SCAN linear response, with a classical Monte Carlo", "program": "The DFT code and UppASD 6.0.2", "known_error": "Our tests had too few crystals with such spins to give its error, but a weak ferromagnet's temperature can be over ten times too high."}, "notes": ["These values belong to the calculated collinear order, which may well not be the real one, and another order would have others.", "The spins are turned slightly, with all the electrons free to relax, and the energy is mapped on E = −Σ J e·e over pairs of unit vectors, so a positive J favours parallel spins.", "The response is on a k-mesh of 108 points, with 112 empty bands and a smearing of 0.05 eV.", "The Curie–Weiss temperature is much rougher than an ordering temperature, and can have the wrong sign where couplings compete.", "The remaining notes are on the crystal's structure and ground state.", "A partly filled 5f shell has several states in r²SCAN, and a calculation can end in one that is up to 0.1 eV per atom above the lowest, with another gap and another ranking of the magnetic orders.", "r²SCAN+rVV10 can give a metal moments that are too large, or that the real one lacks, and can choose the wrong order."], "caution": "Some of these results are doubtful; see the notes after them.", "structure": {"cell": {"a": 4.162, "b": 14.712, "c": 8.271}, "sites": [["Cs", "4c", 0, 0.2636, 0.25], ["Pu", "4a", 0, 0, 0], ["Se", "4c", 0, 0.5279, 0.25], ["F", "8f", 0, 0.147, 0.5453]], "relaxed_in": "r²SCAN+rVV10", "starting_structure": "a calculated one from the Alexandria database"}, "values": {"curie_temperature_K": null}, "ground_state": {"method": "r²SCAN+rVV10", "program": "dft", "energy_above_hull_meV_per_atom": 51, "magnetic_order": "ferromagnetic", "kind_of_order_is_decided_in_this_method": false}, "notes_on_the_results": {"notes": ["Because of the f moments of Pu, none of the figures below is given as a value.", "An oxide or a halide without a gap is often a false metal, whose couplings can be far from the real crystal's.", "In this calculation it is a metal. Its spins are Pu 5.01 μB, with what they induce around them. Spin–orbit coupling is left out, and the functional describes the f moments of Pu badly, so what follows may be far from the truth.", "The chief couplings in meV, each with the first atom's number of such neighbours: Pu–Pu +10.0 (2 at 4.14 Å), +12.5 (2 at 4.16 Å), +4.9 (4 at 5.87 Å), +0.7 (2 at 8.27 Å), +0.6 (2 at 8.32 Å), +0.45 (4 at 9.26 Å).", "All of one atom's couplings add up to: Pu +69.8 meV. The model fades them out between 7 and 14 Å, and each sum is of the faded ones, though the chief couplings are given whole.", "In the model this order is stable against every small turn, so no spiral, canting or other order lies lower.", "In a classical Monte Carlo (UppASD) it orders at 147 K, against 270 K in mean field. In one direction its order has next to no stiffness, since its layers or chains are hardly coupled or since couplings cancel, and a lone layer or chain of such spins never quite orders. So the Monte Carlo's figure is only an estimate: the temperature at which the order spreads across the finite sample that was simulated, or across one of its layers. Whether and where the real crystal orders would depend on its anisotropy and on quantum fluctuations, which are left out. The Curie–Weiss temperature is +270 K.", "Magnons, by UppASD's linear spin-wave theory without anisotropy: their band is 38 meV wide, and some spins twist almost freely, at least in one direction, so no stiffness is given for the long waves. The higher magnons would be broadened by the electrons' spin flips.", "The remaining notes are on the crystal's structure and ground state.", "The ground state's moments on plutonium are the spins alone, without the orbital moments that spin–orbit coupling brings. The real moments on plutonium, and their order, may be quite different, or they may vanish.", "The magnetic order is undecided, since the lowest states are too close to rank with confidence.", "The magnetic order is in doubt, since the runs that ranked the orders may have filled the orbitals differently.", "r²SCAN puts the filled 5f levels of plutonium too high and the empty ones too low, which can close a gap, and then makes its magnetic order unreliable. Such salts are usually insulators, so the real crystal may well have a gap.", "Spin–orbit coupling takes the ground state's density of states at the Fermi level from 0.03 to 0.18 per eV per atom."]}, "run_times": {"this_property": ["r²SCAN single point (10 atoms, 80 k-points, spin-polarised, light settings): 59 s on 4 vCPUs (Intel Xeon).", "r²SCAN single point with exchange couplings (10 atoms, 108 k-points, spin-polarised): 2.9 min on 16 vCPUs (AMD EPYC).", "UppASD, classical Heisenberg Monte Carlo temperature scan with the model's ground state and spin waves (2 spins and 88 couplings per cell, supercells of some thousands of spins): 38 s on 16 vCPUs (Intel Xeon).", "Together these used 61 vCPU-minutes."]}}